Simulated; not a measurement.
{"formula": "Ba2BiTaO6", "space_group": "C2/m", "property": "point defect", "of": {"defect": "Pb on Bi's site"}, "method": {"name": "HSE06 supercell at one k-point, with the atoms held where r²SCAN left them after a search in PBEsol, and corrected for its size", "program": "VASP 6.6.1, with our DFT code for the band gap and the permittivities, and pydefect 0.10.1 for the correction", "known_error": "Only two deep acceptors' levels were checked, which were 0.06 and 0.13 eV deeper than measured."}, "notes": ["Charges from +1 to −1 were calculated, in a supercell of 60 atoms whose images lie 10.5 Å apart. There, at one mean-value k-point, away from Γ, VASP relaxed nine defect structures with PBEsol, and then, with r²SCAN, the best at each charge that the defect held. A relaxation stops, often at its first step in the second functional, once it is predicted to gain under 4 meV more in the first or 8 meV in the second, and that gain is counted. One that runs out of steps may have up to 50 meV left. The size correction (after Kumagai and Oba) uses a static permittivity of 86 to 122 by axis.", "Only the nearest neighbours are listed, so longer bonds may be left out.", "In such a compound of Bi and Ta, HSE06's gap may be too wide as well as too narrow, and the levels' depths err with it.", "The remaining notes are on the crystal's structure and ground state.", "With spin–orbit coupling a gap in r²SCAN is usually too narrow, so it needn't be nearer the real one than the gap without."], "caution": "Some of these results are doubtful; see the notes after them.", "structure": {"cell": {"a": 10.462, "b": 6.046, "c": 6.11, "beta": 125.29}, "sites": [["Ba", "4i", 0.2488, 0, 0.7442], ["Bi", "2a", 0, 0, 0], ["Ta", "2d", 0, 0.5, 0.5], ["O", "4i", 0.2712, 0, 0.2073], ["O", "8j", 0.0347, 0.2678, 0.3073]], "relaxed_in": "r²SCAN", "starting_structure": "a calculated one from the Materials Project"}, "values": {"host_band_gap_eV": 3.53, "stable_charges": [1, -1], "transition_levels": [{"charges": "+1/-1", "above_valence_band_eV": 1.04, "below_conduction_band_eV": 2.49}]}, "ground_state": {"method": "r²SCAN", "program": "our DFT code", "energy_above_hull_meV_per_atom": 10, "magnetic_order": "none"}, "notes_on_the_results": {"notes": ["The perfect crystal gains by a distortion that a defect or a carrier set off in another calculation, so it is probably unstable at 0 K, and these numbers are for the undistorted form.", "VASP then ran HSE06 on four of the defect's structures and on the perfect cell, with the atoms held. Those are the states that were stable in r²SCAN or might become so, and the hybrid hasn't tested any other charge. The valence-band top is the perfect cell's highest level, moved by r²SCAN's step from its k-point to the true top, and the gap of 3.5 eV is HSE06's by our DFT code. These values leave out spin–orbit coupling, which narrows the ground state's gap by 0.59 eV.", "As the Fermi level rises through the gap, the defect's charge goes from +1 to −1. (+1/−1) lies 1.04 eV above the valence-band top and 2.49 eV below the conduction-band bottom. It takes more than one electron at once (negative U), and there the charge 0 lies 0.42 eV higher.", "Counting from the valence-band top, the study from r²SCAN's energies, in the same gap, has (+1/−1) at 1.09 eV.", "At a charge of −1, it has 6 O at 2.44 Å, where Bi had 6 O at 2.34 Å. At a charge of +1, it has 6 O at 2.21 Å, where Bi had 6 O at 2.34 Å.", "At a charge of +1 at least one starting structure didn't settle, or rearranged the whole cell, and is left out. Spin–orbit coupling is left out, and could move a level in the 6p shell of Pb by half an eV or more, though hardly one in its 6s shell.", "The remaining notes are on the crystal's structure and ground state.", "Without spin–orbit coupling, a wide gap in r²SCAN of an oxide of Bi is typically within about 10% of the measured edge of absorption."]}, "run_times": {"this_property": ["Our DFT code, r²SCAN single point (10 atoms, 4×4×4 k-mesh): 7 s on 4 vCPUs (AMD EPYC).", "Our DFT code, HSE06 single point with band energies (10 atoms, 4×4×4 k-mesh, bands at 1 k-point): 62 s on 16 vCPUs (AMD EPYC).", "Our DFT code, r²SCAN single point with band energies (10 atoms, 5×5×5 k-mesh, bands at 4 k-points): 13 s on 4 vCPUs (AMD EPYC).", "Our DFT code, r²SCAN DFPT Γ-point phonons, permittivity and Born charges with their ground state (10 atoms, 105 k-points, further k-points of its own for the field's response): 30 s on 16 vCPUs (AMD EPYC).", "Our DFT code, r²SCAN DFPT Γ-point phonons with their ground state (10 atoms, 7×7×7 k-mesh): 33 s on 16 vCPUs (AMD EPYC).", "pydefect, finite-size charge corrections, 14 runs: 2 s each on 4 vCPUs, summing to 28 s.", "Its runs, timed or not, include those on the perfect crystal, and the semilocal search for the defect's structures."]}}